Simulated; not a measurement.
{"formula": "SrSnF6", "space_group": "Fm-3m", "property": "point defect", "of": {"defect": "Nb on Sn's site"}, "method": {"name": "r²SCAN supercell at one k-point, searched from several starting structures in PBEsol, corrected for its size, and set against HSE06's band edges", "program": "VASP 6.6.1, with our DFT code for the band edges and the permittivity, and pydefect 0.10.1 for the correction"}, "notes": ["Each charge's spin was chosen at a k-point that splits degenerate levels, and in PBEsol unless another came close there, so a higher one may be the true one. Only the nearest neighbours are listed, so longer bonds may be left out.", "The remaining notes are on the crystal's structure and ground state.", "The gap of a halide in r²SCAN is typically 25 to 35% too narrow, by our tests."], "caution": "Some of these results are doubtful; see the notes after them.", "values": {"stable_charges": null, "transition_levels": null}, "structure": {"cell": {"a": 8.756}, "sites": [["Sr", "4a", 0, 0, 0], ["Sn", "4b", 0.5, 0.5, 0.5], ["F", "24e", 0.275, 0, 0]], "relaxed_in": "r²SCAN", "starting_structure": "a calculated one, made by putting other elements into a structure from the Materials Project or the Crystallography Open Database and relaxing it with the learned potential PET-OMat"}, "ground_state": {"method": "r²SCAN", "program": "our DFT code", "energy_above_hull_meV_per_atom": 16, "magnetic_order": "none"}, "notes_on_the_results": {"notes": ["Charges from +1 to −3 were calculated, in a supercell of 48 atoms whose images lie 10.7 Å apart. There, at one mean-value k-point, away from Γ, VASP relaxed 17 defect structures with PBEsol, and then, with r²SCAN, the best at each charge that the defect held. A relaxation stops, often at its first step in the second functional, once it is predicted to gain under 4 meV more in the first or 8 meV in the second, and that gain is counted. One that runs out of steps may have up to 50 meV left. The size correction (after Kumagai and Oba) uses a static permittivity of 4.3.", "The band edges are HSE06's, by our DFT code, 8.1 eV apart. Aligned by the mean electrostatic potential, HSE06's valence-band top lies 1.13 eV below r²SCAN's, and its conduction-band bottom 0.24 eV above r²SCAN's, whose gap is 6.72 eV with the supercell's settings. These values leave out spin–orbit coupling, which hardly changes the ground state's gap. Unless it is said below, a deep level stays put while those edges move, so its depth changes by that edge's shift.", "The defect's levels aren't settled, since at a charge of −3 the whole cell rearranged. Started from the same rearrangement, the perfect supercell gains nothing that matters in PBEsol, so the rearrangement is the defect's own, and reaches too far for this cell.", "The study goes on without counting those runs of the defect, so none of the numbers below is settled. That leaves no calculated state at a charge of −3, though one there may be stable. It may lie far lower, so any formation energy below may be far too high, and any charge beyond those that were calculated is a guess. As the Fermi level rises through the gap, the defect's charge goes from +1 to 0, then −1. (+1/0) lies 5.57 eV above the valence-band top and 2.53 eV below the conduction-band bottom. (0/−1) lies 8.09 eV above the valence-band top and 0.01 eV below the conduction-band bottom. A missing state could only deepen the donor level.", "At a charge of +1, it has 6 F at 1.93 Å, where Sn had 6 F at 1.97 Å. At a charge of 0, with one unpaired electron and 93% of the atoms' spin on one Nb, it has 6 F at 1.98 to 2.02 Å, where Sn had 6 F at 1.97 Å. At a charge of −1, with two unpaired electrons and 91% of the atoms' spin on one Nb, it has 6 F at 2.08 Å, where Sn had 6 F at 1.97 Å.", "Formation energy, not settled: 0.31 eV with the Fermi level in mid-gap (−3.74 eV at the valence-band top and 1.82 eV at the conduction-band bottom), under the conditions of growth that favour the defect most, with chemical potentials, counted from the elements at 0 K, of −4.49 eV for Nb and −0.74 eV for Sn, in equilibrium with solid Sr₂SnF₈ from Alexandria, solid SrNbF₇ (structure by analogy) and solid SrSn₂F₆ (structure by analogy). Where the energy is below zero, the defect would form until it had moved the Fermi level.", "At a charge of 0 the defect can capture a hole from the valence-band top, which frees 5.57 eV. Its luminescence isn't settled, since its levels aren't, so these numbers are only for information. The atoms then move, by 2.7 amu^½ Å in mass-weighted distance, and give 1.35 eV to phonons, so the emission peaks at 4.22 eV. Of that relaxation, 0.62 eV is the correction for the cell's size, mostly for the ions' polarisation beyond it. The motion and its forces are only those within the cell. By the forces that set off that motion, the phonons' mean energy is 71 meV, and so the Huang–Rhys factor is 19. That makes the band 0.73 eV wide at half its height in the cold, and 0.78 eV at 300 K. The two states' parabolas cross 3.3 eV up, which is the classical barrier to capture without light. Any error in HSE06's gap passes into these energies.", "At a charge of −3 at least one starting structure didn't settle, or rearranged the whole cell, and is left out. Where Nb has a partly filled d or f shell, its levels are less sure, since r²SCAN misplaces such a shell. (0/−1) lies inside r²SCAN's own conduction band, and is in the gap only if it really stays put while that edge moves to HSE06's.", "These further numbers aren't settled. A state at a charge of −3 isn't counted, since the whole cell rearranged. If it is counted, then by r²SCAN's own states, at +1, 0, −1, −2 and −3, the uncounted state at a charge of −3 misses being stable by 0.26 eV.", "The remaining notes are on the crystal's structure and ground state.", "The crystal lies 16 meV per atom above another structure of this formula, one from our own calculations in space group P4_2/m."], "on_the_method": {"known_error": "Twenty donors' levels were 0.15 eV from measured ones on average, but the seven deeper than 0.1 eV were 0.4 off and the worst 1.4; formation energies were 0.5 eV off for Schottky and Frenkel pairs, nearly all in halides, and a like calculation of neutral oxygen vacancies was 0.8 eV off."}}, "run_times": {"this_property": ["Our DFT code, HSE06 single point (8 atoms, 3×3×3 k-mesh): 7 s on 16 vCPUs (AMD EPYC).", "Our DFT code, r²SCAN single point with band energies (8 atoms, 5×5×5 k-mesh, bands at 4 k-points): 7 s on 4 vCPUs (AMD EPYC).", "Our DFT code, r²SCAN DFPT Γ-point phonons, permittivity and Born charges with their ground state (8 atoms, 4×4×4 k-mesh, further k-points of its own for the field's response): 36 s on 4 vCPUs (AMD EPYC).", "pydefect, finite-size charge corrections, 21 runs: 2 to 4 s each on 4 vCPUs, summing to 46 s.", "Its runs, timed or not, include those on the perfect crystal, and any on an element, but not those behind its hull of competing phases."]}}